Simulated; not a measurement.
{"formula": "TlBa6Te2I3", "space_group": "C2/m", "property": "orbital make-up of the electronic states", "method": {"name": "r²SCAN+rVV10, with Löwdin's projections of the states", "program": "our DFT code", "known_error": "In our tests on 61 crystals, our DFT code and VASP agreed within 0.05 eV on a centre and 1 point on a share nine times in ten, but another choice of orbitals often changes a share by 10 to 60% of itself, and typically moves a centre by 0.1 eV, or by 0.3 for an early metal's d and 0.7 for a metal's p."}, "notes": ["Our DFT code projects the states on free atoms' orbitals, made orthogonal by Löwdin's method, and our own script averages over energy, so counts and shares are approximate.", "A shell's centre is the mean energy of the middle 80% of its filled states, over all its element's atoms, and its marks are the means around their 10% and 90% points. Its count includes its share of the bonds, so a formally empty shell has one too.", "Energies are from the Fermi level, and states are counted down to −17 eV. A shell may have gaps between its marks, so its centre is a mean and needn't be a level. Weight in a distant band can pull a mark far out, and the centre too.", "Densities of states are of both spins, and are converged to about 5%, except beside narrow peaks and in dips. Those at the Fermi level are averaged over about 0.1 eV, so beside a steep edge they take in its tail.", "The rest of the states lies in shells that aren't named, such as most elements' outer s, or in no orbital, as between the atoms. Most metals' empty p shells aren't projected on, so their neighbours' counts and shares take in part of that weight.", "The empty d shell of Ba is projected on for the shares, and not for the counts.", "The d shell of Ba is wide enough to take in part of the neighbours' states, so its weight at the Fermi level can be too high.", "These states are calculated without spin–orbit coupling, which would split Ba 5p, I 5p, Te 5p and Tl 6p."], "caution": "Some of these results are doubtful; see the notes after them.", "structure": {"cell": {"a": 8.721, "b": 15.084, "c": 8.578, "beta": 109.67}, "sites": [["Tl", "2a", 0, 0, 0], ["Ba", "4i", 0.247, 0, 0.7693], ["Ba", "8j", 0.2367, 0.162, 0.2257], ["Te", "4g", 0, 0.3345, 0], ["I", "2d", 0, 0.5, 0.5], ["I", "4h", 0, 0.175, 0.5]], "relaxed_in": "r²SCAN+rVV10", "starting_structure": "a calculated one from the Alexandria database"}, "values": {"filled_shells": {"Tl 6s": {"electrons_per_atom": 1.7, "centre_eV": -5.82, "lower_mark_eV": -6.2, "upper_mark_eV": -5.1}, "Tl 6p": {"electrons_per_atom": 4.0, "centre_eV": -0.18, "lower_mark_eV": -2.5, "upper_mark_eV": -0.1}, "Ba 5p": {"electrons_per_atom": 6.0, "centre_eV": -14.56, "lower_mark_eV": -14.9, "upper_mark_eV": -14.2}, "Te 5s": {"electrons_per_atom": 1.9, "centre_eV": -11.36, "lower_mark_eV": -12.4, "upper_mark_eV": -11.3}, "Te 5p": {"electrons_per_atom": 5.4, "centre_eV": -3.08, "lower_mark_eV": -3.4, "upper_mark_eV": -2.9}, "I 5p": {"electrons_per_atom": 5.7, "centre_eV": -5.04, "lower_mark_eV": -5.4, "upper_mark_eV": -4.8}}, "states_at_the_fermi_level_per_eV_per_atom": 0.36, "mean_states_per_eV_per_atom_in_ranges_from_the_fermi_level": {"−1.5 to 0 eV": 0.33, "−0.3 to 0 eV": 1.49, "0 to 0.3 eV": 0.18, "0 to 1.5 eV": 0.52}, "shares_at_the_fermi_level_percent": {"Ba 5d": 50, "Tl 6p": 38, "I 5p": 2, "Te 5p": 2, "the rest": 8}, "states_at_the_fermi_level_per_eV_per_atom_of_its_element": {"Tl 6s": 0.0, "Tl 6p": 1.63, "Ba 5d": 0.36, "Te 5s": 0.002, "Te 5p": 0.037, "I 5p": 0.029}}, "ground_state": {"method": "r²SCAN+rVV10", "program": "our DFT code", "energy_above_hull_meV_per_atom": 16, "magnetic_order": "none"}, "notes_on_the_results": {"notes": ["Averaged over about 0.1 eV, the curve that gives the ranges' means has 0.664 at its own Fermi level, so the figures at the Fermi level depend much on how the states are smeared and sampled.", "Within 1.5 eV of the Fermi level the density of states, per eV and atom and averaged over about 0.1 eV, is highest (1.69) at −0.15 eV. It stays above half of that from −0.33 to −0.03 eV. Unaveraged, it is under 0.002, as in a gap or a very light band, from about −2.81 to −0.36 eV.", "The remaining notes are on the crystal's structure and ground state.", "Spin–orbit coupling takes the ground state's density of states at the Fermi level from 0.36 to 0.27 per eV per atom."]}, "run_times": {"this_property": ["Our DFT code, r²SCAN+rVV10 single point with density of states, 2 runs (12 atoms, 5×5×5 k-mesh, 648-point k-mesh for the density of states): 2.4 to 3.3 min each on 16 vCPUs (Intel Xeon).", "Of these, the runs added for the analysis of the shells (methods run: r²SCAN+rVV10) used 38 vCPU-minutes.", "Of these, the runs added for the analysis of the Fermi level (methods run: r²SCAN+rVV10) used 53 vCPU-minutes.", "A calculation may also rest on runs that weren't added for it."]}}